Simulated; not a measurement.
{"formula": "AuSbS2", "space_group": "R-3m", "property": "relaxed structure and formation energy", "method": {"name": "r²SCAN+rVV10", "program": "our DFT code"}, "notes": ["A learned potential took the relaxation's first steps, and DFT finished it. No distortion of lower symmetry was looked for, except any that an order of spins or orbitals brings, so the crystal may be unstable against one.", "The values with spin–orbit coupling rest on a further run, with no atom moved. All the others leave it out. In our tests on six compounds, our DFT code and VASP differed by 0.01 eV per atom on average in the coupling's effect on the formation energy.", "The hull is built from a list of measured and predicted phases of these elements, in the same method. Most of those were relaxed by a learned potential and then loosely by DFT, which in a few left the potential's cell as it was.", "In our tests the cohesive energies of 22 transition metals missed by 0.4 eV per atom on average, and a compound carries its elements' errors in proportion.", "The formation energy is relative to fcc Au, rhombohedral Sb and orthorhombic S₈.", "Without spin–orbit coupling, a narrow gap in r²SCAN+rVV10 of a compound of Sb, Te, Hg or Tl can be too wide as well as too narrow."], "caution": "Some of these results are doubtful; see the notes after them.", "values": {"formation_energy_eV_per_atom": -0.084, "energy_above_hull_meV_per_atom": 138, "cohesive_energy_eV_per_atom": 3.27, "band_gap_eV": 0.57, "gap_is_direct": false, "least_direct_gap_eV": 1.88, "density_g_per_cm3": 6.07, "volume_Å3_per_atom": 26.17, "magnetic_order": "none", "formation_energy_with_spin_orbit_eV_per_atom": -0.064, "band_gap_with_spin_orbit_eV": 0.48, "least_direct_gap_with_spin_orbit_eV": 1.76, "dimensions_of_bonding": 3, "is_polar": false, "nearest_neighbours_Å": {"Au–S": 2.26, "Sb–S": 2.74}, "neighbours": {"Au": "2 S at 2.26 Å (180° apart)", "Sb": "6 S at 2.74 Å [SbS₆ octahedron, angles 86 to 94°]", "S": "1 Au at 2.26 Å and 3 Sb at 2.74 Å"}, "lowest_mixture_of_other_formulas": [{"formula": "Au3SbS3", "space_group": "R3c", "share_of_atoms": 0.583, "formation_energy_eV_per_atom": -0.152, "structure_is_by_analogy": true}, {"formula": "Sb2S3", "space_group": "Pnma", "share_of_atoms": 0.417, "formation_energy_eV_per_atom": -0.319, "structure_is_from": "the Materials Project"}], "energy_above_that_mixture_meV_per_atom": 138}, "structure": {"cell": {"a": 4.031, "c": 22.321}, "sites": [["Au", "3a", 0, 0, 0], ["Sb", "3b", 0, 0, 0.5], ["S", "6c", 0, 0, 0.1015]], "relaxed_in": "r²SCAN+rVV10", "before_relaxation": {"source": "a calculated one from the Alexandria database", "space_group": "R-3m", "cell": {"a": 4.149, "c": 22.235}, "sites": [["Au", "3a", 0, 0, 0], ["Sb", "3b", 0, 0, 0.5], ["S", "6c", 0, 0, 0.1031]]}}, "notes_on_the_results": {"notes": ["With a gap as narrow as this crystal's, r²SCAN+rVV10 can put the wrong valley lowest, as it does in Ge.", "Through its 6 S, Sb shares edges with 6 Sb. That count leaves out Au.", "Another structure of this formula, one built by analogy in space group C2/c, lies 92 meV per atom below the crystal. That structure has a formation energy of −0.175 eV per atom and 24.8 Å³ per atom, and is listed with 16 atoms in its primitive cell. On its own mesh of k-points, that structure's gap is 1.3 eV in r²SCAN+rVV10.", "No moments survive from a start with parallel spins.", "The band gap is indirect, from a point near k = (0.25, 0.27, 1.44) to Γ. The least direct gap lies at a point near k = (0, 0.21, 1.22). Here k is in the reciprocal axes of the conventional cell."], "on_the_method": {"known_error": "On compounds with a large volume per atom in our tests, it missed measured formation enthalpies by 0.06 eV per atom and volumes by 1.7% on average. Its competing phases and elements may have used any of our builds. Put on one zero, their energies agreed within 0.13 meV per atom in nine of ten, but about one magnetic run in fifty ended in another state."}}, "run_times": {"relaxation_and_ground_state": ["The learned potential PET-MAD, first guess at the structure, which DFT may not use (4 atoms): 10 s on 4 vCPUs (Intel Xeon).", "Our DFT code, r²SCAN+rVV10 single point, 3 runs (4 atoms): from 4 s (100 k-points, spin-polarised) to 10 s (400 k-points) on 4 vCPUs, summing to 21 s.", "Our DFT code, r²SCAN+rVV10 relaxation (4 atoms, 196 k-points, 6 steps): 11 s on 4 vCPUs (Intel Xeon).", "Our DFT code, r²SCAN+rVV10 single point with band energies, 3 runs (4 atoms, 256 k-points): from 9 s (bands at 75 k-points) to 11 s (bands at 151 k-points) on 4 vCPUs (Intel Xeon), summing to 30 s.", "Our DFT code, r²SCAN+rVV10+SOC single point with band energies (4 atoms, 108 k-points, bands at 12 k-points): 11 s on 4 vCPUs (Intel Xeon).", "Together these used 5.5 vCPU-minutes."]}}